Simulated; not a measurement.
{"formula": "Mg2Au3Zn", "space_group": "P4/mmm", "property": "electric field gradients and quadrupole couplings", "method": {"name": "r²SCAN", "program": "dft", "known_error": "In our tests on 74 crystals, 83 quadrupole couplings of various elements lay typically 10% from the measured ones, and within 25% four times in five, though small ones can be far off."}, "notes": ["The gradients are for atoms at rest. Vzz is the tensor's principal value of largest size. A coupling is the size of eQVzz/h, for the isotope's tabulated quadrupole moment Q (Stone, IAEA, INDC(NDS)-0833, 2021). A site's number counts its element's sites in the structure's order. The gradients are calculated with harder PAW data than usual, which can change the gradients at elements other than Au by about a tenth.", "Spin–orbit coupling is left out, which can move the gradients at and beside Au. In our tests it moved some heavy elements' by next to nothing, and Bi's in Bi₂Se₃ by over half."], "caution": "Some of these results are doubtful; see the notes after them.", "structure": {"cell": {"a": 3.234, "c": 9.658}, "sites": [["Mg", "2g", 0, 0, 0.1722], ["Au", "1c", 0.5, 0.5, 0], ["Au", "2h", 0.5, 0.5, 0.3436], ["Zn", "1b", 0, 0, 0.5]], "relaxed_in": "r²SCAN", "starting_structure": "a calculated one from the Alexandria database"}, "values": {"sites": {"Mg": {"Vzz_1e21_V_per_m2": 0.04, "asymmetry": 0.0, "isotope": "25Mg", "quadrupole_coupling_size_MHz": 0.209, "highest_NQR_line_MHz": 0.063}, "Zn": {"Vzz_1e21_V_per_m2": -0.27, "asymmetry": 0.0, "isotope": "67Zn", "quadrupole_coupling_size_MHz": 0.794, "highest_NQR_line_MHz": 0.238}}}, "ground_state": {"method": "r²SCAN", "program": "dft", "energy_above_hull_meV_per_atom": 3, "magnetic_order": "none"}, "notes_on_the_results": {"notes": ["At Au1, a coarser mesh of k-points changes the gradient by 24%.", "At Au2, a coarser mesh of k-points changes the gradient by 13%.", "By Löwdin's projections, Au1's d orbitals hold 9.83 electrons, and dxy + dx²−y² − (dxz + dyz)/2 − dz² is 0.00, with z along the axis of Vzz; Au2's d orbitals hold 9.81 electrons, and dxy + dx²−y² − (dxz + dyz)/2 − dz² is 0.00, with z along the axis of Vzz. These counts move charge from anions to cations, so they compare only between sites with like neighbours, and to about 0.03 electron. A positive imbalance makes Vzz more positive, but uneven p orbitals, which aren't counted, often outweigh it.", "At Mg and Zn, a coarser mesh of k-points may change the gradient by up to a quarter, or by 0.04 × 10²¹ V/m² where it is small."]}, "run_times": {"this_property": ["r²SCAN single point with electric field gradients (6 atoms, 3,888 k-points, 800 eV cutoff): 24 s on 16 vCPUs (AMD EPYC).", "r²SCAN single point with electric field gradients (6 atoms, 1,800 k-points, 800 eV cutoff): 41 s on 4 vCPUs (AMD EPYC).", "r²SCAN single point (6 atoms, 864 k-points): 14 s on 4 vCPUs (AMD EPYC).", "Together these used 10 vCPU-minutes."]}}